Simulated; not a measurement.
{"formula": "CaAg2F12", "space_group": "P-4m2", "property": "electronic permittivity and Born charges", "method": {"name": "HSE06 perturbation theory, with the ions held, on the structure from r²SCAN+rVV10", "program": "dft", "known_error": "In our tests of HSE06 on 19 crystals without moments, the electronic permittivity was typically 2% from the measured one, and at worst 35% too low."}, "notes": ["The indices and the reflectance, at normal incidence, hold well below the gap and above the vibrations, and the polarisability is by Clausius and Mossotti's relation. A single permittivity is a mean over directions, and the single index and the reflectance follow from the mean electronic permittivity. The principal indices are listed lowest first, and the birefringence is their spread.", "Tensors have x along a and y in the plane of a and b, and a Born tensor is that of the atom at its site's listed position, with a row for each direction of the field. An element's sites are numbered in the structure's order.", "The remaining notes are on the crystal's structure and ground state.", "In our tests on oxides and fluorides of Cu or Ag that is beyond divalent, the gap in r²SCAN+rVV10 was typically 45 to 65% narrower than HSE06's, which may itself be too wide."], "caution": "Some of these results are doubtful; see the notes after them.", "values": {"electronic_permittivity": 2.85, "refractive_index": 1.69, "principal_refractive_indices": [1.675, 1.675, 1.715], "birefringence": 0.04, "reflectance_below_the_gap": 0.066, "electronic_polarisability_Å3_per_formula_unit": 20.5, "electronic_permittivity_tensor": [[2.81, 0, 0], [0, 2.81, 0], [0, 0, 2.94]], "born_charges_e": [{"site": "Ag", "mean": 2.51, "tensor": [[2.04, 0, 0], [0, 2.91, 0], [0, 0, 2.59]]}, {"site": "Ca", "mean": 2.41, "tensor": [[2.57, 0, 0], [0, 2.57, 0], [0, 0, 2.09]]}, {"site": "F1", "mean": -0.56, "tensor": [[-0.24, 0, 0], [0, -0.24, 0], [0, 0, -1.21]]}, {"site": "F2", "mean": -0.84, "tensor": [[-0.43, 0, 0], [0, -0.66, 0], [0, 0, -1.45]]}, {"site": "F3", "mean": -0.58, "tensor": [[-0.46, 0.44, 0.06], [0.29, -1.04, -0.24], [-0.07, -0.08, -0.24]]}]}, "structure": {"cell": {"a": 5.955, "c": 6.345}, "sites": [["Ag", "2g", 0, 0.5, 0.242], ["Ca", "1a", 0, 0, 0], ["F", "2g", 0, 0.5, 0.5366], ["F", "2g", 0, 0.5, 0.9432], ["F", "8l", 0.2092, 0.2594, 0.2301]], "relaxed_in": "r²SCAN+rVV10", "starting_structure": "a guess, made by putting other elements into another crystal's structure, and relaxing or resizing it with learned potentials"}, "ground_state": {"method": "r²SCAN+rVV10", "program": "dft", "energy_above_hull_meV_per_atom": 55, "magnetic_order": "none"}, "notes_on_the_results": {"notes": ["Where the gap without exact exchange is narrow or closed, as it is here, HSE06's electronic permittivity can be far off.", "The structure's stability wasn't tested in HSE06. In r²SCAN+rVV10 a vibration at Γ is imaginary, at 37i cm⁻¹."]}, "run_times": {"this_property": ["HSE06 single point (15 atoms, 36 k-points): 24 s on 16 vCPUs (Intel Xeon).", "HSE06 DFPT permittivity and Born charges with their ground state (15 atoms, 36 k-points, further k-points of its own for the field's response): 2.5 min on 16 vCPUs (Intel Xeon).", "Together these used 47 vCPU-minutes."]}}